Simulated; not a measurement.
{"formula": "ZnAuF5", "space_group": "P-1", "property": "Mössbauer parameters", "of": {"nucleus": "197Au"}, "method": {"name": "r²SCAN", "program": "dft", "known_error": "Those of linear gold(I) were 11 to 38% too small, and those of square-planar gold(III) up to 1.9 mm/s off, most of all where the measured one is near zero."}, "notes": ["Spin–orbit coupling is left out, which can move the gradients at and beside Au. In our tests it moved some heavy elements' by next to nothing, and Bi's in Bi₂Se₃ by over half.", "The remaining notes are on the crystal's structure and ground state.", "In our tests on compounds of Rh, Ir, Pd, Pt or Au with oxygen or a halogen, the gap in r²SCAN was typically 30 to 50% narrower than HSE06's, which may itself be too wide."], "values": {"sites": {"Au": {"isomer_shift_mm_per_s": null, "quadrupole_splitting_mm_per_s": -2.33, "Vzz_1e21_V_per_m2": -21.9, "asymmetry": 0.14, "Vzz_axis": "at 87° to its shortest bond (to F)"}}}, "structure": {"cell": {"a": 3.826, "b": 4.987, "c": 5.479, "alpha": 91.11, "beta": 98.07, "gamma": 109.31}, "sites": [["Zn", "1a", 0, 0, 0], ["Au", "1g", 0, 0.5, 0.5], ["F", "1d", 0.5, 0, 0], ["F", "2i", 0.1414, 0.3699, 0.8165], ["F", "2i", 0.1875, 0.2345, 0.3429]], "relaxed_in": "r²SCAN", "starting_structure": "a calculated one, made by putting other elements into a structure from the Materials Project or the Crystallography Open Database and relaxing it with the learned potential PET-OMat"}, "ground_state": {"method": "r²SCAN", "program": "dft", "energy_above_hull_meV_per_atom": 11, "magnetic_order": "none"}, "notes_on_the_results": {"notes": ["The parameters are for atoms at rest. Velocities are for the γ ray of 77.3 keV. The splitting has the sign of eQVzz, for the ground level's tabulated quadrupole moment Q of +547 mb (Stone, IAEA, INDC(NDS)-0833, 2021).", "At Au the isomer shift comes out as −0.92 mm/s.", "By Löwdin's projections in the DFT code, Au's d orbitals hold 8.82 electrons, and dxy + dx²−y² − (dxz + dyz)/2 − dz² is −0.91, with z along the axis of Vzz. These counts move charge from anions to cations, so they compare only between sites with like neighbours, and to about 0.03 electron. A positive imbalance makes Vzz more positive, but uneven p orbitals, which aren't counted, often outweigh it.", "The isomer shift is against a source in Pt, from the density at the nucleus by a straight line that is fitted to the measured shifts of 12 sites. It misses those by nearly a fifth of their range, so the shift isn't given as a value."]}, "run_times": {"this_property": ["r²SCAN single point with electric field gradients (7 atoms, 420 k-points): 14 s on 4 vCPUs (Intel Xeon).", "r²SCAN single point (7 atoms, 420 k-points): 22 s on 4 vCPUs (AMD EPYC).", "Together these used 2.4 vCPU-minutes."]}}